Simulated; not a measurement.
{"film": "Mo5Si3", "face": "Mo₅Si₃(110)", "precursor": "MoF6", "co_reactants": ["SiH4", "H2"], "about": "A calculated cycle of thermal atomic layer deposition (ALD), in growth on one face of the film itself, so it says nothing of nucleation on another material. Its values are calculated, and use a measurement only where they say so. The precursor and the process may never have been tried, and volatility wasn't calculated. * marks an adsorbed species, (g) a gas and (s) a solid. Formulas show which atoms are joined, and no multiple bonds.", "caveat": "In rev-vdW-DF2's tests of this slab with Cl, CO and an adatom, a finer k-mesh than the energies' moved an energy of adsorption by up to 0.01 eV (0.7%), a wider cell (where the site was the same) by 0.010 eV (0.5%), and more held layers by 0.11 eV (5.8%), where the percentages are of those energies' mean size.", "series": ["Thermal ALD on Mo₅Si₃(110) with SiH4 and then H2, in which the metal's precursor changes", "Thermal ALD on Mo₅Si₃(110) from MoF6, in which the co-reactant changes", "Thermal ALD from MoF6 and SiH4 and then H2, in which the film or its face changes"], "conditions": "MoF6 at 10 Pa for 2 s, then SiH4 at 100 Pa for 10 s, then H2 at 100 Pa for 10 s, each followed by 5 s in vacuum.", "method": {"slab": "The slab was cut from the crystal at rev-vdW-DF2's lattice (a = 9.661, c = 4.905 Å), and is 6.8 Å thick, with its lowest 39% of atoms held and Si outermost. In rev-vdW-DF2 it had the lowest surface energy of 18 endings of 3 low-index faces that aren't polar, each in its smallest cell, at chemical potentials midway between those of the film's equilibria with its two neighbouring solids.", "dft": "Plane-wave PAW DFT in our DFT code. Each adsorbed fragment and each step was calculated alone on a slab about 11 to 14 Å wide. Learned potentials proposed poses and paths, and rev-vdW-DF2 gave the structures and the adsorbates' harmonic vibrations. r²SCAN+rVV10, optB88-vdW and RPBE are single points on those. optB88-vdW is close kin to rev-vdW-DF2, so their agreement shows little. RPBE has no dispersion, and can leave a molecule unbound on those structures, which acts as a false barrier to its landing, so its kinetics means little for bulky precursors.", "network": "The steps were listed by rule: the loss of each ligand, the scissions of small fragments, chosen transfers of H and of ligands, and the ways to volatile products. A step outside that list may be faster. A metal complex or silane that any of our cycles doses is taken only in the pose in which it lands, even where a step makes it on the face. Some have a form that is lower by 0.2 to about 2 eV, so such a step can be far too slow.", "rates": "Harmonic transition-state theory, on the adsorbates' own modes less a saddle's lowest, with those under 50 cm⁻¹ raised to that, and ideal gases with their full entropy. There's no tunnelling, and equivalent paths count once. Diffusion and a molecule's landing in its adsorbed state are assumed to have no barrier. An atom joins or leaves a solid, with no barrier, as a bare adatom. On a flat face a lone one usually lies well above the solid, so the last ligand may leave more easily at a real step or island. A metal atom can also do so with one of the face's O, as at a kink, and in a further run with one halogen. Either can give etching, which may or may not be real. Where DFT's layers of a compound film's own elements, or of Al or Zn, gather into islands, atoms also pass straight between those and the solids, which can speed etching as well as growth, though a step's values are a lone adatom's. Other atoms first have to leave theirs.", "simulation": "Our own mean-field rate equations, with 15 sites a nm² and nothing fitted to measurements, ran from the clean face for up to 100 cycles. Residues can go on building up for thousands, so even a growth that isn't marked as still changing may later fall, or stop. By-products never return, one with a metal, Si or B but no C or H leaves no faster than its vapour pressure in that functional allows (where it isn't also a reactant, and the calculated solids and 100 Pa of O2 can make it up; RPBE's is often many powers of ten above the others', and can give false etching), and the face keeps its structure. In a cycle, residues stay on top and block the face, and a solid that their chemical potentials favour is only noted. The precursor was also run by itself, on the steps that all its cycles on this face share, and once more with its metal's carbides, nitrides, oxides and phosphides free to grow and one atomic layer of the film within reach. Any carbon of its own can also become graphite, with no barrier, in a third such run, and in no other. In those three its own O, and its N except on a nitride, are crowded as its other fragments are. No other solid has a surface of its own, so the model can miss the growth of an oxide that ends a real window. The cycles ended sooner only where they repeated exactly, or were very slow to integrate. Any others are marked as still changing if their deposit varied by over 5% plus 0.005 atoms a nm² in the last 30, unless they swing. A swing's mean can depend on the time steps. The metal and each calculated compound of the film's two elements can grow, with no barrier to nucleation or to mixing, though a bare metal atom reaches a compound only through its pure solid, and one atomic layer of the earlier film can react in each cycle, or in the whole of a reactant's run by itself. Many windows rest on that depth. Si or B that nothing takes up stays adsorbed, so its dose limits itself by assumption. Bare foreign adatoms that are under 1e-20 a site name no solid, unless the face also holds islands of them, or bare carbon chains.", "crowding": "A fragment's binding weakens as in DFT's layers of it, or of one with the same two or more atoms other than H, and steeply beyond the densest, which a small cell can make too sharp for a large ligand. Any other, and NH3, is raised by the layer's spreading pressure times its van der Waals footprint, and if it's volatile by at most its binding. Any attraction in DFT's layers is left out, unless single atoms gather into islands. A gas with a calculated vapour pressure counts as volatile above 1e-4 Pa, a sharp switch that can itself start or stop the growth. Only this cycle's own layers lend their curves, so another cycle on this face may crowd the same fragment differently. A molecule that may lie on top of the layer takes almost no room, so one that evaporates slowly can pile up past a layer. A metal complex's saddle is raised as its reactants are, and any other by the mean of its two sides. There are no hydrogen bonds between unlike species, so NH3 and H2O are hindered too much. In 5678 of our rev-vdW-DF2 calculations of a fragment or a saddle in a layer of another, made after this rule was chosen, the mean rise was 0.52 eV, and 0.80 eV by this rule, whose mean error was 0.50 eV (77% of the rises' mean size). 40% of those layers were of O, CO, Cl or F, and 75% on pure metals. A full layer can jam, since a step's products need their whole size in it, which can give a false lack of growth. Growth can be very sensitive to those sizes: making one residue 7% smaller cut one cycle's a hundredfold, and giving fragments that differ only in H their own sizes, in place of one, moved some onsets by over 200 K, in several functionals alike. The model also assumes that H crowds only H, that bare metal atoms crowd only each other, that a co-reactant's own O, N, halogen, Si, B, Al or Zn species crowd only each other (but for O beside a halide or oxide precursor), and that all the rest crowd each other. In DFT's layers those groups do crowd each other. The assumption stands in for a real layer's defects and for reactions on top of it, so the groups' amounts can add up to more than a real face holds. One further run has a single group."}, "checks_against_measurements": ["This model missed our pass mark against published processes (70% of each outcome right, and temperatures within 50 K, better than guessing their median and 75% in order). So did an earlier version, whose cases guided its changes. It ran at its own doses, on flat faces, and is fitted to no case, but wasn't built blind to any. Growth counted, self-limited or not, at any temperature that the paper tried, unless one foreign solid stayed favoured. The figures are rev-vdW-DF2's. Its new cases are too few for a pass. Of 6 processes that grew the metal, it grew it in 3, but all of those are just old cases with one more dose. In 6 that grew an oxide or a nitride, it grew no metal, but nothing else either. For 7 precursors, its temperatures of decomposition were a mean 219 K from the published ones (42% of the absolute temperature; +162 K with its sign), or 120 K (23%; +40 K) if their carbon can become graphite, against 85 K for guessing their median. Many of the published ones are only upper bounds, and one is disputed. On the old cases, which are no test of the changes, it grew the metal in 19 of the 24 that did (RPBE in 4, and rev-vdW-DF2 in 2 if every adsorbate crowds every other), and wrongly in 3 of the 11 that didn't. It was off by 78 K (16%; +58 K) in 18 lowest reported temperatures of growth, against 47 K for guessing, and by 267 K (50%; +255 K) in 8 of decomposition, or 126 K (24%; +37 K) with graphite, against 86 K. Temperatures outside 50 to 650 °C count as those ends, and without graphite 9 of the 15 precursors didn't decompose below 650 °C. Most of the processes that grew the metal burn the ligands of Ru, Rh or Ir, and none confirms the model's growth from a chloride, or of a silicide or an aluminide.", "The model also missed our pass mark on published processes for Co, Cu, Ni, Pt, W and four nitrides, with no silicide or aluminide among them. They were listed beforehand, but the model was then changed after runs on closely related cycles, and a few weren't calculated. In rev-vdW-DF2 it grew the metal in 13 of 15 that did (7 if every adsorbate crowds every other, and 4 in RPBE), though two of those were only a Cu precursor's own decomposition. The count stayed at 13 until more of nitrogen's steps were added, which made it 14, but that came after these results had been seen, so the gain is no test. It grew the metal in just 2 of 12 more that had been set aside as poorer tests. It grew a conducting nitride in 2 of 10 that did, and only from 450 °C. Of 28 that gave an oxide, another nitride or nothing, it wrongly grew the conductor in 11 (4 with that crowding), and nothing in 14. With O₂ or O₃ as the only co-reactant, all 12 processes of Co, Cu, Ni and W really gave oxides, but it gave the metal in 7. It was off by a mean 122 K (23% of the absolute temperature; +89 K with its sign) in 11 lowest reported temperatures of growth, most of all on the nitrides, against 79 K for guessing their median. In 11 temperatures of decomposition, many only bounds and none on Cu or Ni, it was off by 264 K (51%; +264 K), or 135 K (26%; +84 K) with graphite, against 66 K. Those figures count as 650 °C the 2 that didn't grow below that, and the 7 that didn't decompose (1 with graphite).", "Against the tabulated enthalpies of 26 whole reactions of 12 precursors (halides, carbonyls and RuO₄), for each molecule of precursor, the mean absolute error was 1.57 eV (47% of the mean size) in rev-vdW-DF2, 1.59 (47%) in r²SCAN+rVV10, 1.94 (57%) in optB88-vdW and 1.76 (52%) in RPBE. Every one was too far uphill in every method, so the methods' spread doesn't show this error. VASP repeated three of them in all but RPBE, and was a further 0.05 to 0.36 eV uphill (2% to 13% of the error). In rev-vdW-DF2, 93 differences between them of over 0.3 eV (5.1 on average) were 15% off, and 95% had the right sign. So rev-vdW-DF2 missed our pass mark (0.5 eV and 15%). For 3 that burn two precursors' ligands, the mean absolute error was 5.53 eV (8.9% of the mean size) in rev-vdW-DF2, 4.46 (7.1%) in r²SCAN+rVV10, 5.67 (9.1%) in optB88-vdW and 4.88 (7.8%) in RPBE. So rev-vdW-DF2 missed our pass mark (the same).", "Against 15 barriers of small molecules on Ru, Rh, Ir and NiAl, derived from measurements (three are those of functionals that match molecular beams, one of them RPBE), the mean absolute error was 0.41 eV (46% of the mean size) in rev-vdW-DF2, 0.50 (55%) in r²SCAN+rVV10, 0.35 (39%) in optB88-vdW and 0.16 (18%) in RPBE. On average rev-vdW-DF2 put the 7 from the gas 0.56 eV (77%) too low, the 5 splittings on the surface 0.29 eV (31%) too low and the 3 recombinations 0.28 eV (22%) too high. In rev-vdW-DF2, 29 differences between them of over 0.2 eV (0.87 on average) were 58% off, and 86% had the right sign. So rev-vdW-DF2 missed our pass mark (0.2 eV and 25%, with differences under 50% off and 85% right in sign). RPBE met it. Trends between faces are barely tested. No measured case had a halogen, a precursor or a large ligand, or was on Mo or a silicide.", "Against 9 binding energies of H, O and small molecules on Ru, Rh and Ir, derived from measurements, the mean absolute error was 0.33 eV (29% of the mean size) in rev-vdW-DF2, 0.49 (43%) in r²SCAN+rVV10, 0.33 (29%) in optB88-vdW and 0.29 (25%) in RPBE. In rev-vdW-DF2, all of them were too strong. RPBE's error is mostly that of NH₃ and two alkanes, which it binds too weakly or not at all. In rev-vdW-DF2, 7 differences between them of over 0.2 eV (0.61 on average) were 25% off, and 100% had the right sign. So rev-vdW-DF2 missed our pass mark (0.2 eV and 25%, with differences under 50% off and 85% right in sign). Trends between faces are barely tested. No measured case had a halogen, a precursor or a large ligand, or was on Mo or a compound."], "this_network": {"fragments": 27, "steps": {"with a saddle": 33, "with no saddle on their lowest proposed path": 1, "with an estimated top": 2, "dropped, since a fragment of theirs falls apart by itself": 1}, "layers": 7}, "how_steps_are_given": "Each functional's list is the reaction energy and the barrier (electronic, in eV), and log10 of the rate constant per second at 200, 300 and 400 °C. All are for the bare face, and count from reactants that lie apart, so crowding changes them. A rate is the constant times each reactant's coverage, and a landing's is for one site at its dose's pressure. The bonds and the prefactor are rev-vdW-DF2's, and the prefactor goes with the electronic barrier at 300 °C. The lists of fastest steps rank only scissions, chosen transfers and desorption, and not additions or most other reverse steps, which may be faster.", "cycle": {"simulation": "rev-vdW-DF2's at 300 °C", "outcome": "self-limited growth, off the film's composition; a dose converts or removes nearly all of the main solid within reach, so the amounts may depend on that assumed depth", "its last cycle's balance for each Mo atom, to two figures, without traces but with side reactions, which an endless supply of gas can make huge": "1.2 MoF6(g) + 3.8 SiH4(g) → MoSi2(s) + 0.15 MoF5(g) + 1.3 SiF4(g) + 0.17 SiH2F2(g) + 0.27 SiF2(g) + 7.4 H2(g)", "route": "One closed route along that cycle's net flows, for one unit of MoSi2. Others run beside it, so its net reaction needn't be the balance. On balance this route takes up no H2.", "net": {"reaction": "MoF6(g) + 7/2 SiH4(g) → MoSi2(s) + 3/2 SiF4(g) + 7 H2(g)", "electronic energy, and free energy at 200, 300 and 400 °C with each gas at 1 bar, in eV": {"rev-vdW-DF2": [-8.1, -10.16, -10.55, -10.95], "r²SCAN+rVV10": [-8.6, -10.66, -11.05, -11.45], "optB88-vdW": [-7.54, -9.59, -9.98, -10.39], "RPBE": [-7.21, -9.26, -9.65, -10.06]}, "agreement": "The functionals agree on the sign at 300 °C, where they differ by up to 1.40 eV, or 14% of its mean size.", "by_other_methods": {"about": "Enthalpy at 298 K, partly from measurement. The gases and the solid's free atoms are in each method, in Gaussians, with rev-vdW-DF2's vibrations. The atoms condense by their elements' measured enthalpies of sublimation (CRC Handbook, 2000), and a compound forms from its elements in rev-vdW-DF2. It has no spin–orbit coupling, whose lowering of a heavy atom would put deposition further downhill. No rate or simulation uses it. Against the tabulated enthalpies of 12 reductions of gaseous halides and oxides by H₂, the mean absolute error was 0.46 eV (20% of the mean size) in ωB97M-V, 0.55 (23%) in ωB97M(2) and 0.35 (15%) in CCSD(T). So ωB97M-V missed our pass mark (0.5 eV and 15%). On the 26 reactions by which the slabs' methods were checked, the mean absolute error was 0.72 eV (21% of the mean size) in ωB97M-V, 0.85 (25%) in ωB97M(2) and 0.32 (9.4%) in CCSD(T). On the 3 that burn ligands, the mean absolute error was 1.68 eV (2.7% of the mean size) in ωB97M-V, 1.68 (2.7%) in ωB97M(2) and 0.32 (2.1%) in CCSD(T) (on the 1 that gave a value). No scored case had Rh or Ir.", "enthalpy_at_25_°C_eV": {"CCSD(T)": -11.29, "ωB97M-V": -10.39, "ωB97M(2)": -10.0}}}, "doses": [{"dose": "MoF6", "sum": "11/10 MoSi2(s) + MoF6(g) → 7/10 Mo3Si(s) + 3/2 SiF4(g)", "steps": [{"step": "MoF6(g) → MoF6*", "rev-vdW-DF2": [-1.53, 0.0, 3.7, 3.7, 3.7], "r²SCAN+rVV10": [-2.25, 0.0, 3.7, 3.7, 3.7], "optB88-vdW": [-1.74, 0.0, 3.7, 3.7, 3.7], "RPBE": [-0.79, 0.0, 3.7, 3.7, 3.7]}, {"step": "MoF6* → MoF5* + F*", "note": "In DFT further bonds parted beyond its top.", "rev-vdW-DF2": [-1.41, 0.47, 7.6, 8.5, 9.1], "r²SCAN+rVV10": [-1.17, 0.57, 6.5, 7.6, 8.3], "optB88-vdW": [-1.34, 0.46, 7.8, 8.6, 9.2], "RPBE": [-0.85, 0.59, 6.3, 7.4, 8.2], "bonds_at_the_saddle": "Mo–F 3.65 Å", "log10_prefactor": 12.6}, {"step": "MoF5* → MoF4* + F*", "rev-vdW-DF2": [-0.16, 0.04, 12.3, 12.4, 12.4], "r²SCAN+rVV10": [-0.06, 0.06, 12.1, 12.2, 12.3], "optB88-vdW": [-0.16, 0.04, 12.3, 12.4, 12.4], "RPBE": [-0.35, 0.0, 12.8, 12.8, 12.8], "bonds_at_the_saddle": "Mo–F 2.65 Å", "log10_prefactor": 12.7}, {"step": "MoF4* → MoF3* + F*", "note": "In DFT further bonds parted beyond its top.", "rev-vdW-DF2": [-0.81, 0.2, 10.4, 10.7, 11.0], "r²SCAN+rVV10": [-0.93, 0.06, 11.9, 12.0, 12.0], "optB88-vdW": [-0.73, 0.26, 9.8, 10.2, 10.6], "RPBE": [-0.84, 0.2, 10.4, 10.7, 11.0], "bonds_at_the_saddle": "Mo–F 2.32 Å", "log10_prefactor": 12.5}, {"step": "MoF3* → MoF2* + F*", "rev-vdW-DF2": [-0.34, 0.21, 10.9, 11.3, 11.6], "r²SCAN+rVV10": [-0.32, 0.19, 11.1, 11.4, 11.7], "optB88-vdW": [-0.32, 0.19, 11.1, 11.4, 11.7], "RPBE": [-0.53, 0.17, 11.3, 11.6, 11.8], "bonds_at_the_saddle": "Mo–F 2.38 Å", "log10_prefactor": 13.1}, {"step": "MoF2* → MoF* + F*", "note": "Its lowest proposed path had no saddle. Any further barrier is the height of a pose on that path over the lowest one.", "rev-vdW-DF2": [-0.46, 0.04, 12.3, 12.4, 12.4], "r²SCAN+rVV10": [-0.46, 0.03, 12.3, 12.4, 12.4], "optB88-vdW": [-0.43, 0.05, 12.2, 12.3, 12.3], "RPBE": [-0.61, 0.03, 12.4, 12.4, 12.5], "log10_prefactor": 12.7}, {"step": "MoF* → Mo* + F*", "rev-vdW-DF2": [0.84, 1.42, -2.7, -0.1, 1.8], "r²SCAN+rVV10": [0.84, 1.46, -3.2, -0.4, 1.5], "optB88-vdW": [0.85, 1.41, -2.6, 0.0, 1.8], "RPBE": [0.9, 1.64, -5.0, -2.0, 0.1], "bonds_at_the_saddle": "Mo–F 4.12 Å", "log10_prefactor": 12.4}, {"step": "Mo* → Mo(s)", "reaction_energy_eV": {"rev-vdW-DF2": -1.62, "r²SCAN+rVV10": -1.6, "optB88-vdW": -1.6, "RPBE": -1.41}}, {"step": "SiF4* → SiF4(g)", "times": "3/2", "rev-vdW-DF2": [0.22, 0.22, 12.9, 13.1, 13.1], "r²SCAN+rVV10": [0.28, 0.28, 12.4, 12.7, 12.9], "optB88-vdW": [0.3, 0.3, 12.1, 12.4, 12.7], "RPBE": [-0.09, 0.0, 13.0, 13.1, 13.1], "log10_prefactor": 15.0}, {"step": "SiF3* + F* → SiF4*", "times": "3/2", "rev-vdW-DF2": [0.46, 1.28, -1.2, 1.2, 2.9], "r²SCAN+rVV10": [0.44, 1.29, -1.2, 1.2, 2.9], "optB88-vdW": [0.44, 1.28, -1.1, 1.3, 3.0], "RPBE": [0.09, 1.17, 0.1, 2.3, 3.8], "bonds_at_the_saddle": "Si–F 1.73 Å", "log10_prefactor": 12.5}, {"step": "SiF2* + F* → SiF3*", "times": "3/2", "rev-vdW-DF2": [-0.21, 0.36, 8.6, 9.3, 9.8], "r²SCAN+rVV10": [-0.3, 0.35, 8.7, 9.4, 9.8], "optB88-vdW": [-0.24, 0.38, 8.5, 9.2, 9.6], "RPBE": [-0.12, 0.39, 8.3, 9.0, 9.5], "bonds_at_the_saddle": "F–Si 2.16 Å", "log10_prefactor": 12.5}, {"step": "3/5 MoSi2(s) → 1/5 Mo3Si(s) + Si*", "times": "7/2", "reaction_energy_eV": {"rev-vdW-DF2": 0.79, "r²SCAN+rVV10": 0.86, "optB88-vdW": 0.73, "RPBE": 0.77}}, {"step": "1/2 Mo(s) + Si* → 1/2 MoSi2(s)", "times": "2", "reaction_energy_eV": {"rev-vdW-DF2": -0.9, "r²SCAN+rVV10": -0.98, "optB88-vdW": -0.83, "RPBE": -0.88}}, {"step": "Si* + F* → SiF*", "times": "3/2", "rev-vdW-DF2": [-0.5, 0.59, 6.4, 7.5, 8.2], "r²SCAN+rVV10": [-0.5, 0.8, 4.2, 5.7, 6.7], "optB88-vdW": [-0.55, 0.52, 7.2, 8.1, 8.8], "RPBE": [-0.45, 0.83, 3.8, 5.4, 6.5], "bonds_at_the_saddle": "F–Si 2.04 Å", "log10_prefactor": 12.7}, {"step": "SiF* + F* → SiF2*", "times": "3/2", "rev-vdW-DF2": [-0.5, 0.43, 7.5, 8.3, 8.9], "r²SCAN+rVV10": [-0.52, 0.51, 6.7, 7.7, 8.3], "optB88-vdW": [-0.54, 0.41, 7.7, 8.5, 9.0], "RPBE": [-0.5, 0.54, 6.4, 7.4, 8.1], "bonds_at_the_saddle": "Si–F 2.67 Å", "log10_prefactor": 12.1}]}, {"dose": "SiH4", "sum": "7/10 Mo3Si(s) + 7/2 SiH4(g) → 21/10 MoSi2(s) + 7 H2(g)", "steps": [{"step": "SiH4(g) → SiH4*", "times": "7/2", "rev-vdW-DF2": [-1.12, 0.0, 5.2, 5.1, 5.1], "r²SCAN+rVV10": [-1.26, 0.0, 5.2, 5.1, 5.1], "optB88-vdW": [-1.0, 0.0, 5.2, 5.1, 5.1], "RPBE": [-0.52, 0.0, 5.2, 5.1, 5.1]}, {"step": "SiH4* → SiH3* + H*, with no saddle by assumption", "times": "7/2", "note": "Many starts of SiH4* fell apart as they relaxed on the learned potential PET-MAD, so the simulation lets it split and rejoin with no saddle, beside any path that has one. DFT didn't test that.", "reaction_energy_eV": {"rev-vdW-DF2": -0.72, "r²SCAN+rVV10": -0.73, "optB88-vdW": -0.76, "RPBE": -0.71}}, {"step": "SiH3* → SiH2* + H*", "times": "7/2", "rev-vdW-DF2": [0.0, 0.61, 6.9, 7.9, 8.7], "r²SCAN+rVV10": [0.0, 0.59, 7.1, 8.1, 8.8], "optB88-vdW": [0.0, 0.64, 6.5, 7.6, 8.4], "RPBE": [0.01, 0.56, 7.4, 8.3, 9.0], "bonds_at_the_saddle": "Si–H 1.83 Å", "log10_prefactor": 13.3}, {"step": "SiH2* → SiH* + H*", "times": "7/2", "rev-vdW-DF2": [-0.3, 0.32, 9.5, 10.0, 10.4], "r²SCAN+rVV10": [-0.38, 0.19, 10.9, 11.2, 11.4], "optB88-vdW": [-0.24, 0.39, 8.8, 9.4, 9.9], "RPBE": [-0.25, 0.24, 10.3, 10.7, 10.9], "bonds_at_the_saddle": "Si–H 1.88 Å", "log10_prefactor": 12.8}, {"step": "SiH* → Si* + H*", "times": "7/2", "rev-vdW-DF2": [0.0, 0.35, 9.8, 10.4, 10.8], "r²SCAN+rVV10": [0.0, 0.4, 9.2, 9.9, 10.4], "optB88-vdW": [0.08, 0.36, 9.7, 10.3, 10.7], "RPBE": [-0.04, 0.26, 10.7, 11.2, 11.5], "bonds_at_the_saddle": "Si–H 2.01 Å", "log10_prefactor": 13.5}, {"step": "5/4 Mo3Si(s) + Si* → 3/4 Mo5Si3(s)", "times": "0.56", "reaction_energy_eV": {"rev-vdW-DF2": -0.93, "r²SCAN+rVV10": -1.01, "optB88-vdW": -0.9, "RPBE": -0.94}}, {"step": "1/7 Mo5Si3(s) + Si* → 5/7 MoSi2(s)", "times": "2.94", "reaction_energy_eV": {"rev-vdW-DF2": -0.76, "r²SCAN+rVV10": -0.83, "optB88-vdW": -0.7, "RPBE": -0.74}}, {"step": "2 H* → H2*", "times": "7", "note": "Its top is the highest of several saddles.", "rev-vdW-DF2": [1.01, 1.18, 2.1, 4.3, 6.0], "r²SCAN+rVV10": [1.17, 1.29, 0.9, 3.4, 5.2], "optB88-vdW": [0.96, 1.14, 2.5, 4.7, 6.3], "RPBE": [0.86, 1.11, 2.8, 5.0, 6.5], "bonds_at_the_saddle": "H–H 0.76 Å", "log10_prefactor": 14.8}, {"step": "H2* → H2(g)", "times": "7", "rev-vdW-DF2": [0.06, 0.06, 11.4, 11.4, 11.3], "r²SCAN+rVV10": [0.05, 0.05, 11.5, 11.4, 11.4], "optB88-vdW": [0.07, 0.07, 11.3, 11.2, 11.2], "RPBE": [-0.01, 0.0, 12.2, 12.0, 11.8], "log10_prefactor": 11.9}]}]}, "competing_reactions": {"fastest_steps_of_each_reactant_and_ligand": {"MoF6*": [{"step": "MoF6* + Si* → MoF5* + SiF*", "note": "Its top is the highest of several saddles.", "rev-vdW-DF2": [-1.9, 0.52, 7.8, 8.8, 9.5], "r²SCAN+rVV10": [-1.67, 0.99, 2.8, 4.7, 6.0], "optB88-vdW": [-1.89, 0.41, 9.0, 9.7, 10.3], "RPBE": [-1.3, 0.77, 5.2, 6.6, 7.6], "bonds_at_the_saddle": "Mo–F 1.92 Å, F–Si 2.66 Å", "log10_prefactor": 13.3}, {"step": "MoF6* → MoF5* + F*", "values": "as above"}, {"step": "MoF6* → MoF6(g)", "rev-vdW-DF2": [1.53, 1.53, -0.5, 2.2, 4.1], "r²SCAN+rVV10": [2.25, 2.25, -8.1, -4.1, -1.3], "optB88-vdW": [1.74, 1.74, -2.7, 0.4, 2.5], "RPBE": [0.79, 0.79, 7.4, 8.8, 9.7], "log10_prefactor": 15.7}], "SiH4*": [{"step": "SiH4* → SiH3* + H*, with no saddle by assumption", "values": "as above"}, {"step": "SiH4* → SiH3* + H*", "note": "Its top isn't a converged saddle, but is held where a learned potential's was.", "rev-vdW-DF2": [-0.72, 0.2, 10.9, 11.3, 11.6], "r²SCAN+rVV10": [-0.73, 0.23, 10.6, 11.1, 11.4], "optB88-vdW": [-0.76, 0.16, 11.4, 11.7, 11.9], "RPBE": [-0.71, 0.22, 10.7, 11.1, 11.4], "log10_prefactor": 13.1}, {"step": "SiH4* → SiH4(g)", "rev-vdW-DF2": [1.12, 1.12, 4.3, 6.3, 7.6], "r²SCAN+rVV10": [1.26, 1.26, 2.8, 5.1, 6.6], "optB88-vdW": [1.0, 1.0, 5.6, 7.3, 8.5], "RPBE": [0.52, 0.52, 10.7, 11.6, 12.2], "log10_prefactor": 16.1}], "H2*": [{"step": "H2* → H2(g)", "values": "as above"}, {"step": "H2* → 2 H*", "note": "Its top is the highest of several saddles.", "rev-vdW-DF2": [-1.01, 0.17, 9.3, 9.6, 9.8], "r²SCAN+rVV10": [-1.17, 0.12, 9.8, 10.1, 10.2], "optB88-vdW": [-0.96, 0.18, 9.2, 9.5, 9.8], "RPBE": [-0.86, 0.25, 8.5, 8.9, 9.2], "bonds_at_the_saddle": "H–H 0.76 Å", "log10_prefactor": 11.1}, {"step": "H2* + F* → HF* + H*", "note": "Its top is the highest of several saddles.", "rev-vdW-DF2": [0.47, 0.9, 0.8, 2.4, 3.6], "r²SCAN+rVV10": [0.47, 0.92, 0.6, 2.3, 3.5], "optB88-vdW": [0.55, 0.89, 0.9, 2.5, 3.7], "RPBE": [0.44, 1.08, -1.1, 0.9, 2.3], "bonds_at_the_saddle": "H–H 0.77 Å, H–F 1.89 Å", "log10_prefactor": 10.4}]}, "the_precursor_alone": {"about": "One dose and purge of the precursor on the clean face at 400 °C, in rev-vdW-DF2's simulation.", "gases_given_off_less_taken_up_per_nm2": {"MoF6(g)": -32, "MoF5(g)": 31, "SiF4(g)": 5.6, "MoF4(g)": 1.1}, "left_on_each_nm2": {"F*": 14}, "one_of_its_routes": "MoF6(g) → MoF5(g) + F*", "steps": [{"step": "MoF6(g) → MoF6*", "values": "as above"}, {"step": "MoF6* → MoF5* + F*", "values": "as above"}, {"step": "MoF5* → MoF5(g)", "rev-vdW-DF2": [2.6, 2.6, -7.8, -3.1, 0.1], "r²SCAN+rVV10": [2.86, 2.86, -10.6, -5.4, -1.9], "optB88-vdW": [2.7, 2.7, -8.9, -4.0, -0.7], "RPBE": [1.17, 1.17, 7.4, 9.4, 10.8], "log10_prefactor": 19.7}]}, "by_thermodynamics": {"about": "Each reactant's most favourable overall reaction by itself or with the film, whatever its rate, among the calculated solids and this network's gases, by rev-vdW-DF2's free energy at 300 °C.", "MoF6": {"reaction": "11/8 Mo5Si3(s) + MoF6(g) → 21/8 Mo3Si(s) + 3/2 SiF4(g)", "electronic energy, and free energy at 200, 300 and 400 °C with each gas at 1 bar, in eV": {"rev-vdW-DF2": [-5.05, -5.32, -5.37, -5.43], "r²SCAN+rVV10": [-5.55, -5.81, -5.87, -5.93], "optB88-vdW": [-5.17, -5.44, -5.49, -5.55], "RPBE": [-4.84, -5.1, -5.16, -5.22]}, "agreement": "The functionals agree on the sign at 300 °C, where they differ by up to 0.71 eV, or 13% of its mean size."}, "SiH4": {"reaction": "1/7 Mo5Si3(s) + SiH4(g) → 5/7 MoSi2(s) + 2 H2(g)", "electronic energy, and free energy at 200, 300 and 400 °C with each gas at 1 bar, in eV": {"rev-vdW-DF2": [-0.77, -1.26, -1.35, -1.44], "r²SCAN+rVV10": [-0.77, -1.25, -1.34, -1.44], "optB88-vdW": [-0.55, -1.04, -1.13, -1.22], "RPBE": [-0.56, -1.04, -1.13, -1.23]}, "agreement": "The functionals agree on the sign at 300 °C, where they differ by up to 0.22 eV, or 18% of its mean size."}, "H2": "none"}, "decomposition_in_the_gas": {"method": "Single points in Gaussian bases in our DFT code, on PBE0-D3(BJ) structures, for the single steps that a search with the learned potential OrbMol-v2 found likeliest. Saddles have transition-state theory's rates, and bonds that break without one a ceiling, from rejoining at every collision. The rates are for 10 Pa of the vapour in 100 Pa of N2, and are forward ones alone, so less is lost where the products rejoin. Surfaces, chains and routes of several steps aren't counted, and can be far faster. Against 5 measured rates of silanes' and aluminium alkyls' eliminations at high pressure, the rates were off by a mean factor of 18.1 in ωB97M-V, 19.8 in PBE0-D3(BJ) and 86.0 in r²SCAN-D4. As free-energy barriers, in ωB97M-V, 8 differences between them of over 0.2 eV (0.68 on average) were 29% off, and 100% had the right sign. So ωB97M-V missed our pass mark (tenfold, with differences under 50% off and 85% right in sign). No transition metal's rate was checked, nor the slowing at low pressure. These rates aren't in the simulation.", "MoF6": {"fastest_at_400_°C": "MoF6 → MoF5 + F", "log10 of a ceiling on the calculated channels' forward rate per second at 200, 300 and 400 °C": {"ωB97M-V": [-19.4, -12.8, -8.2], "PBE0-D3(BJ)": [-20.0, -13.2, -8.6], "r²SCAN-D4": [-26.0, -18.2, -12.8], "ωB97M(2)": [-21.4, -14.5, -9.6], "CCSD(T)": [-19.9, -13.2, -8.6]}}, "SiH4": {"fastest_at_400_°C": "SiH4 → SiH2 + H2", "doubts": ["This molecule is one of the check's. At 837 °C and high pressure, ωB97M-V's rate for single molecules is 7.4 times too slow."], "log10 of the calculated channels' forward rate per second at 200, 300 and 400 °C": {"ωB97M-V": [-13.9, -9.4, -6.3], "PBE0-D3(BJ)": [-14.8, -10.2, -6.9], "r²SCAN-D4": [-15.2, -10.5, -7.2], "ωB97M(2)": [-14.9, -10.2, -7.0], "CCSD(T)": [-14.4, -9.8, -6.7]}}, "H2": {"fastest_at_400_°C": "H2 → 2 H", "log10 of a ceiling on the calculated channels' forward rate per second at 200, 300 and 400 °C": {"ωB97M-V": [-39.8, -31.6, -25.8], "PBE0-D3(BJ)": [-38.0, -30.1, -24.5], "r²SCAN-D4": [-39.4, -31.3, -25.6], "ωB97M(2)": [-39.8, -31.6, -25.8], "CCSD(T)": [-40.2, -31.9, -26.1]}}}}, "simulated_growth": {"about": "Simulated every 25 °C. Growth is the metal's atoms a nm² in the last cycle, and counts from 0.15. It's unlimited, as in chemical vapour deposition, if it's over 30 or if a dose of the precursor by itself still deposits over a quarter as much after 200 to 1,900 s of it, on the shared steps, which lack any traps or routes that this cycle's add. That deposit may then still be changing, by tenfold or more. What one reactant deposits otherwise is named at about that share, and etching is a net loss of the metal. Such rates assume an endless supply of gas. Self-limited growth needn't be saturated, since the cycle may clear the residues that stop a reactant by itself. A window is where growth is self-limited, the metal's share of the deposit is within 9 at.% of the film's, the precursor doesn't go on depositing with its residues, and no foreign solid is named. One is named only if it's favoured at the end of every dose (in unlimited growth, of the precursor's), among the elements and the incomplete set of compounds, nearly all binary, that were calculated. The face also has to hold over one atom a nm² of each of its foreign elements, even if only in whole ligands, so a solid may be favoured within a window too. Of several, the one that gains most for each of its atoms is named, though another may be more stable. Where the cycles swing, and no solid passes that test in all of them, one that passes it in over half of them is named. All four functionals put every checked deposition from a halide, a carbonyl or RuO4 too far uphill, by about half of its enthalpy's mean size, so a lack of growth, or etching, may be false even where they agree.", "doubt": "MoF5 leaves as fast as its vapour pressure in the model allows at 50 to 75 °C in r²SCAN+rVV10. That rate is an upper bound, and the pressure can be several powers of ten off, so any etching, onset or end of growth there is unsure. In rev-vdW-DF2 at 300 to 400 °C a dose converts or removes nearly all of the main solid in the one layer within reach, so with a deeper reach it might go on. Near or below the simulated amounts of F*, DFT's layers rebuild the face or react, so their saturation is unsure, and a real face may go on reacting.", "rev-vdW-DF2": {"outcomes": {"50 to 175 °C": "no growth of Mo5Si3", "200 to 275 °C": "self-limited growth, off the film's composition", "300 to 650 °C": "self-limited growth, off the film's composition; a dose converts or removes nearly all of the main solid within reach, so the amounts may depend on that assumed depth"}, "°C": [100, 150, 200, 250, 300, 350, 400], "Mo in a cycle": [0, 0.0067, 0.39, 5.2, 14, 9.5, 10], "Si in a cycle": [0, 0.013, 0.77, 10, 29, 19, 20], "Mo from the precursor alone": [0, 0, 0, 0, 0, 0, 0], "at_175_°C_where_the_cycles_give_no_growth": {"left_on_each_nm2": {"Si*": 18, "MoF*": 5.2, "H*": 0.074}, "most_limiting_step": "MoF* → Mo* + F*, in the dose and purge of SiH4. Its barrier on the bare face is 1.42 eV. Made ten times faster both ways, it raises the growth a few cycles later from 0.059 to 0.56, the most of 23 tried that pile up no residue. Over the last 20 of 200 more cycles the mean growth is 0.56 with that haste, and 0.059 without. It makes a bare adatom, which real growth may not need."}}, "r²SCAN+rVV10": {"outcomes": {"50 to 150 °C": "no growth of Mo5Si3", "175 to 275 °C": "no growth of Mo5Si3; a dose converts or removes nearly all of the main solid within reach, so the amounts may depend on that assumed depth", "300 to 650 °C": "self-limited growth, off the film's composition; a dose converts or removes nearly all of the main solid within reach, so the amounts may depend on that assumed depth"}, "°C": [100, 150, 200, 250, 300, 350, 400], "Mo in a cycle": [0, 0, 0, 0, 0.15, 0.57, 1.2], "Si in a cycle": [0, 0, 0, 0, 0.3, 1.1, 2.5], "Mo from the precursor alone": [0, 0, 0, 0, 0, 0, 0], "at_275_°C_where_the_cycles_give_no_growth": {"left_on_each_nm2": {"Si*": 18}, "most_limiting_step": "MoF* → Mo* + F*, in the dose and purge of MoF6. Its barrier on the bare face is 1.46 eV. Made ten times faster both ways, it raises the growth a few cycles later from 0.037 to 0.22, the most of 28 tried that pile up no residue. Over the last 20 of 200 more cycles the mean growth is 0.22 with that haste, and 0.037 without. It makes a bare adatom, which real growth may not need."}}, "optB88-vdW": {"outcomes": {"50 to 175 °C": "no growth of Mo5Si3", "200 to 275 °C": "self-limited growth, off the film's composition", "300 to 650 °C": "self-limited growth, off the film's composition; a dose converts or removes nearly all of the main solid within reach, so the amounts may depend on that assumed depth"}, "°C": [100, 150, 200, 250, 300, 350, 400], "Mo in a cycle": [0, 0.008, 0.45, 5.4, 5.4, 6.8, 7.8], "Si in a cycle": [0, 0.016, 0.89, 11, 11, 14, 16], "Mo from the precursor alone": [0, 0, 0, 0, 0, 0, 0], "at_175_°C_where_the_cycles_give_no_growth": {"left_on_each_nm2": {"Si*": 18, "MoF*": 5.2}, "most_limiting_step": "MoF* → Mo* + F*, in the dose and purge of SiH4. Its barrier on the bare face is 1.41 eV. Made ten times faster both ways, it raises the growth a few cycles later from 0.069 to 0.65, the most of 23 tried that pile up no residue. Over the last 20 of 200 more cycles the mean growth is 0.65 with that haste, and 0.069 without. It makes a bare adatom, which real growth may not need."}}, "RPBE": {"outcomes": {"50 to 250 °C": "no growth of Mo5Si3", "275 to 300 °C": "self-limited growth, off the film's composition", "325 to 525 °C": "self-limited growth, off the film's composition; a dose converts or removes nearly all of the main solid within reach, so the amounts may depend on that assumed depth", "550 to 650 °C": "etching; a dose converts or removes nearly all of the main solid within reach, so the amounts may depend on that assumed depth"}, "°C": [100, 150, 200, 250, 300, 350, 400], "Mo in a cycle": [0, 0, 0, 0.084, 1.7, 5.0, 3.2], "Si in a cycle": [0, 0, 0, 0.17, 3.4, 10, 6.5], "Mo from the precursor alone": [0, 0, 0, 0, 0, 0, 0], "at_250_°C_where_the_cycles_give_no_growth": {"left_on_each_nm2": {"Si*": 18, "MoF*": 5.2}, "most_limiting_step": "MoF* → Mo* + F*, in the dose and purge of SiH4. Its barrier on the bare face is 1.64 eV. Made ten times faster both ways, it raises the growth a few cycles later from 0.084 to 0.79, the most of 22 tried that pile up no residue. Over the last 20 of 200 more cycles the mean growth is 0.79 with that haste, and 0.084 without. It makes a bare adatom, which real growth may not need."}}, "rev-vdW-DF2, if every adsorbate crowds every other": {"50 to 650 °C": "no growth of Mo5Si3"}, "rev-vdW-DF2, if a metal atom can join or leave the film with one halogen, as at a kink": {"50 to 125 °C": "self-limited growth, off the film's composition", "150 to 400 °C": "self-limited growth, off the film's composition; a dose converts or removes nearly all of the main solid within reach, so the amounts may depend on that assumed depth", "425 to 650 °C": "etching; a dose converts or removes nearly all of the main solid within reach, so the amounts may depend on that assumed depth"}}, "one_simulated_cycle": {"about": "Cycle 4 of rev-vdW-DF2's simulation at 300 °C, on each nm². Only the largest amounts are given.", "doses": [{"dose": "MoF6", "gases_given_off_less_taken_up": {"SiF4(g)": 19, "MoF6(g)": -17, "SiF2(g)": 3.8, "MoF5(g)": 2.1, "MoF4(g)": 0.37}, "left_after_its_purge": {"F*": 5.1, "MoF*": 0.078}, "change_in_solids": {"MoSi2(s)": -5.0, "Mo3Si(s)": 5.0, "Mo(s)": 4.5}}, {"dose": "SiH4", "gases_given_off_less_taken_up": {"H2(g)": 110, "SiH4(g)": -55, "SiH2F2(g)": 2.5, "SiH3F(g)": 0.096, "SiF2(g)": 0.066}, "left_after_its_purge": {"Si*": 18}, "change_in_solids": {"MoSi2(s)": 20, "Mo3Si(s)": -5.0, "Mo(s)": -4.5}}, {"dose": "H2", "gases_given_off_less_taken_up": {}, "left_after_its_purge": {"Si*": 18}, "change_in_solids": {}}]}, "simulated_window_up_to_400_°C": {"rev-vdW-DF2": "none", "r²SCAN+rVV10": "none", "optB88-vdW": "none", "RPBE": "none", "agreement": "No functional has one.", "rev-vdW-DF2, if every adsorbate crowds every other": "none", "rev-vdW-DF2, if a metal atom can join or leave the film with one halogen, as at a kink": "none", "self-limited growth, without the window's other conditions": {"rev-vdW-DF2": "200 to 400 °C", "r²SCAN+rVV10": "300 to 400 °C", "optB88-vdW": "200 to 400 °C", "RPBE": "275 to 400 °C"}}}